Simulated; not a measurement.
{"material": "PbZr₀.₇₅Sn₀.₂₅O₃/PbHfO₃ on LaScO₃(001)", "family": "junctions of perovskite oxides", "design": {"substrate": "LaScO3", "face": "001", "first": "PbZr0.75Sn0.25O3", "second": "PbHfO3"}, "junction": "PbZr₀.₇₅Sn₀.₂₅O₃/PbHfO₃ on LaScO₃(001)", "structure": "perovskite", "substrate": "LaScO₃", "face": "(001)", "method": {"program": "dft", "version": "0.2.0 for most permittivities and relaxations of superlattices", "settings": "PAW at 520 eV. Each layer is relaxed in r²SCAN as a strained bulk crystal. Its band edges are those of a dielectric-dependent hybrid, which is PBE0 with its share of exact exchange set once to the inverse of the layer's electronic permittivity in r²SCAN. r²SCAN adds the shifts from a finer k-mesh and from spin–orbit coupling. The potentials at the atoms of an r²SCAN superlattice line up the two layers, whose middles are held while the interfaces relax, and the barriers are the mean of its two interfaces'."}, "check_against_measurements": {"summary": "The barrier for holes was compared with five measured junctions (Schafranek et al., 2011; Treske et al., 2015; Baniecki et al., 2017; Kim et al., 2019; Hoffmann et al., 2026), which are too few for a verdict. Two of the five are photoemission values that their authors think 0.3 and 0.4 eV too small, and two more junctions were left out since laboratories disagree. Its mean error was 0.58 eV in a value, more than the measured values' mean size of 0.34 eV, and 0.43 eV in a change between two junctions, which beats predicting no change (0.73 eV) only through one of the five. Two barriers calculated as 1.1 eV were measured as 0.16 and 0.30 eV, and one calculated as −0.54 eV as 0.15 eV. HSE06, which hadn't been chosen beforehand, did better on the same five, with 0.37 eV in a value and 0.16 eV in a change. The barrier for electrons did worse than predicting no change, with a mean error of 1.2 eV on six junctions, whose values were derived from valence offsets and gaps, or from tunnelling fits that their authors call underestimates (Kim et al., 2017 and 2019; Cho et al., 2021). Alloys and the gaps are unchecked.", "properties": {"barrier for holes": {"bar": "missed, with too few cases, an error in a change of 0.43 eV, against a bar of 0.35 and 0.73 for predicting no change, and an error in a value of 0.58 eV, against a bar of 0.17", "least_change_taken_as_resolved": "0.75 eV"}}, "failed": {"barrier for electrons": "an error in a change of 0.83 eV, against a bar of 0.13 and 0.27 for predicting no change"}}, "warnings": "An alloy is one small ordered cell, the interfaces are undoped, and the atoms don't vibrate. Whether a layer could be grown, or would relax its strain, separate or take another structure, is untested. Each bulk layer keeps a centre of inversion, so a ferroelectric is calculated unpolarised. The superlattice's free planes can polarise. In five junctions with a titanate, barring their moves in the plane changed the r²SCAN line-up by up to 0.05 eV. Relaxed in the DFT code's r²SCAN, eleven alloys' lattice constants lay from 0.1% below to 0.8% above the interpolated ones, so an alloy's strains can be out by that much. Two B cations in equal amounts are in rock-salt order, whose gap may be far from a random alloy's. The layers share an AO plane at one interface and a BO₂ plane at the other, and the barriers are the mean of the two. Those planes leave no charge even where the cations' valences differ, so any electron gas is left out.", "definitions": "The barrier for electrons is the second layer's conduction edge less the first's, and that for holes is the first's valence edge less the second's. Of the four methods, the last is the result, and the only one that the check against measurements speaks of. The substrate only sets the lattice in the plane. Strain is positive under tension, against a lattice that in an alloy is interpolated linearly between calculated ones.", "barriers_from_the_first_layer_into_the_second_eV": {"r²SCAN": {"electrons": 0.148, "holes": -0.074}, "HSE06": {"electrons": 0.135, "holes": -0.104}, "dielectric-dependent hybrid": {"electrons": 0.151, "holes": -0.095}, "that hybrid with spin–orbit coupling": {"electrons": 0.091, "holes": -0.097}}, "calculated_alignment": "between straddling and staggered, as one barrier is under 0.1 eV", "layers": [{"material": "PbZr₀.₇₅Sn₀.₂₅O₃", "is_an_ordered_model_of_an_alloy": true, "strains_along_the_cell_vectors_in_the_plane_percent": [-1.56, -1.56], "principal_strains_in_the_plane_percent": [-1.56, -1.56], "strain_along_the_growth_percent": 1.48, "mean_bonds_A": {"Zr–O": 2.094, "Sn–O": 2.064}, "mean_B_O_B_angles_degrees": {"in the plane": 156.5, "across the plane": 161.4}, "electronic_permittivity_r2scan": 5.83, "share_of_exact_exchange": 0.172, "orbitals_of_the_edges_r2scan": {"valence": {"O 2p": 0.748, "Pb 6s": 0.241}, "conduction": {"O 2s": 0.194, "O 2p": 0.082, "Zr 5s": 0.01, "Zr 4d": 0.091, "Sn 5s": 0.033, "Pb 6p": 0.584}}, "gap_eV": {"r²SCAN": 3.06, "HSE06": 3.669, "dielectric-dependent hybrid": 3.796, "that hybrid with spin–orbit coupling": 3.487}, "structure_before_relaxing_A": {"symbols": ["O", "O", "O", "O", "O", "O", "O", "O", "O", "O", "O", "O", "Zr", "Zr", "Zr", "Sn", "Pb", "Pb", "Pb", "Pb"], "cell": [[5.733, 0.0, 0.0], [0.0, 5.733, 0.0], [0.0, 0.0, 8.314191]], "positions": [[1.289925, 1.576575, -0.207864], [4.156425, 1.289925, 0.207864], [1.576575, 4.443075, -0.207864], [4.443075, 4.156425, 0.207864], [0.286637, 0.0, 2.078548], [2.579863, 2.8665, 2.078548], [1.289925, 1.576575, 4.36496], [4.156425, 1.289925, 3.949231], [1.576575, 4.443075, 4.36496], [4.443075, 4.156425, 3.949231], [-0.286637, 0.0, 6.235643], [3.153137, 2.8665, 6.235643], [0.0, 0.0, 0.0], [2.8665, 2.8665, 0.0], [0.0, 0.0, 4.157095], [2.8665, 2.8665, 4.157095], [2.8665, 0.0, 2.078548], [0.0, 2.8665, 2.078548], [2.8665, 0.0, 6.235643], [0.0, 2.8665, 6.235643]]}, "structure_after_relaxing_A": {"symbols": ["O", "O", "O", "O", "O", "O", "O", "O", "O", "O", "O", "O", "Zr", "Zr", "Zr", "Sn", "Pb", "Pb", "Pb", "Pb"], "cell": [[5.733, 0.0, 0.0], [0.0, 5.733, 0.0], [-0.001573, -0.001868, 8.357607]], "positions": [[1.133679, 1.729214, 8.133594], [4.002397, 1.138879, 0.229892], [1.72903, 4.592253, 8.127715], [4.597748, 4.001918, 0.224013], [0.335761, 0.041217, 2.088177], [2.525031, 2.916764, 2.101003], [1.254182, 1.632952, 4.426206], [4.091951, 1.252174, 3.935419], [1.639476, 4.478958, 4.422188], [4.477245, 4.09818, 3.931401], [5.395666, -0.043085, 6.269431], [3.206396, 2.814368, 6.256604], [-0.0, 0.0, 0.0], [2.8665, 2.8665, 0.0], [-0.000787, -0.000934, 4.178804], [2.865713, 2.865566, 4.178804], [2.855358, -0.096158, 2.108967], [0.007382, 2.777047, 2.102963], [2.876069, 0.09429, 6.24864], [-0.008955, 2.954085, 6.254644]]}}, {"material": "PbHfO₃", "is_an_ordered_model_of_an_alloy": false, "strains_along_the_cell_vectors_in_the_plane_percent": [-1.39, -1.39], "principal_strains_in_the_plane_percent": [-1.39, -1.39], "strain_along_the_growth_percent": 1.2, "mean_bonds_A": {"Hf–O": 2.081}, "mean_B_O_B_angles_degrees": {"in the plane": 157.1, "across the plane": 161.7}, "electronic_permittivity_r2scan": 5.78, "share_of_exact_exchange": 0.173, "orbitals_of_the_edges_r2scan": {"valence": {"O 2p": 0.757, "Pb 6s": 0.234}, "conduction": {"O 2s": 0.152, "O 2p": 0.084, "Hf 5s": 0.01, "Hf 6s": 0.007, "Hf 5d": 0.049, "Pb 6p": 0.696}}, "gap_eV": {"r²SCAN": 3.135, "HSE06": 3.699, "dielectric-dependent hybrid": 3.852, "that hybrid with spin–orbit coupling": 3.482}, "structure_before_relaxing_A": {"symbols": ["O", "O", "O", "O", "O", "O", "O", "O", "O", "O", "O", "O", "Hf", "Hf", "Hf", "Hf", "Pb", "Pb", "Pb", "Pb"], "cell": [[5.733, 0.0, 0.0], [0.0, 5.733, 0.0], [0.0, 0.0, 8.291504]], "positions": [[1.289925, 1.576575, -0.207294], [4.156425, 1.289925, 0.207294], [1.576575, 4.443075, -0.207294], [4.443075, 4.156425, 0.207294], [0.286642, 0.0, 2.072876], [2.579858, 2.8665, 2.072876], [1.289925, 1.576575, 4.353046], [4.156425, 1.289925, 3.938458], [1.576575, 4.443075, 4.353046], [4.443075, 4.156425, 3.938458], [-0.286642, 0.0, 6.218628], [3.153142, 2.8665, 6.218628], [0.0, 0.0, 0.0], [2.8665, 2.8665, 0.0], [0.0, 0.0, 4.145752], [2.8665, 2.8665, 4.145752], [2.8665, 0.0, 2.072876], [0.0, 2.8665, 2.072876], [2.8665, 0.0, 6.218628], [0.0, 2.8665, 6.218628]]}, "structure_after_relaxing_A": {"symbols": ["O", "O", "O", "O", "O", "O", "O", "O", "O", "O", "O", "O", "Hf", "Hf", "Hf", "Hf", "Pb", "Pb", "Pb", "Pb"], "cell": [[5.733, 0.0, 0.0], [0.0, 5.733, 0.0], [0.0, 0.0, 8.320726]], "positions": [[1.195485, 1.669714, 8.083971], [4.061985, 1.196786, 0.236755], [1.671015, 4.536214, 8.083971], [4.537515, 4.063286, 0.236755], [0.331633, 0.040882, 2.080182], [2.534867, 2.907382, 2.080182], [1.195485, 1.669714, 4.397118], [4.061985, 1.196786, 3.923608], [1.671015, 4.536214, 4.397118], [4.537515, 4.063286, 3.923608], [5.401367, -0.040882, 6.240545], [3.198133, 2.825618, 6.240545], [0.0, -0.0, 0.0], [2.8665, 2.8665, 0.0], [0.0, -0.0, 4.160363], [2.8665, 2.8665, 4.160363], [2.864388, -0.083487, 2.080182], [0.002112, 2.783013, 2.080182], [2.868612, 0.083487, 6.240545], [-0.002112, 2.949987, 6.240545]]}}], "superlattice": {"thicknesses_A": {"PbHfO₃": 22.9, "PbZr₀.₇₅Sn₀.₂₅O₃": 27.2}, "atoms_held": [1, 3, 6, 8, 11, 14, 17, 20, 23, 26, 29, 31, 34, 36, 39, 42, 45, 48, 51, 53, 56, 59, 63, 66, 70, 73, 76, 79, 82, 85, 89, 92, 95, 98, 102, 105, 108, 111, 115, 118], "structure_before_relaxing_A": {"symbols": ["O", "O", "O", "O", "O", "O", "O", "O", "O", "O", "O", "O", "O", "O", "O", "O", "O", "O", "O", "O", "O", "O", "O", "O", "O", "O", "O", "O", "O", "O", "O", "O", "O", "Hf", "Hf", "Hf", "Hf", "Hf", "Hf", "Hf", "Hf", "Hf", "Hf", "Hf", "Pb", "Pb", "Pb", "Pb", "Pb", "Pb", "Pb", "Pb", "Pb", "Pb", "Pb", "O", "O", "O", "O", "O", "O", "O", "O", "O", "O", "O", "O", "O", "O", "O", "O", "O", "O", "O", "O", "O", "O", "O", "O", "O", "O", "O", "O", "O", "O", "O", "O", "O", "O", "O", "O", "O", "O", "O", "Zr", "Zr", "Zr", "Zr", "Zr", "Zr", "Zr", "Zr", "Zr", "Zr", "Sn", "Sn", "Sn", "Pb", "Pb", "Pb", "Pb", "Pb", "Pb", "Pb", "Pb", "Pb", "Pb", "Pb", "Pb", "Pb"], "cell": [[5.733, 0.0, 0.0], [0.0, 5.733, 0.0], [-0.005112, -0.006071, 50.044219]], "positions": [[1.190373, 1.663643, 49.807464], [1.195485, 1.669714, 8.083971], [1.195485, 1.669714, 16.404697], [4.061985, 1.196786, 8.557481], [4.061985, 1.196786, 16.878207], [1.665903, 4.530143, 49.807464], [1.671015, 4.536214, 8.083971], [1.671015, 4.536214, 16.404697], [4.537515, 4.063286, 8.557481], [4.537515, 4.063286, 16.878207], [0.331633, 0.040882, 2.080182], [0.331633, 0.040882, 10.400908], [0.331633, 0.040882, 18.721634], [2.534867, 2.907382, 2.080182], [2.534867, 2.907382, 10.400908], [2.534867, 2.907382, 18.721634], [1.195485, 1.669714, 4.397118], [1.195485, 1.669714, 12.717844], [1.195485, 1.669714, 21.03857], [4.061985, 1.196786, 3.923608], [4.061985, 1.196786, 12.244334], [4.061985, 1.196786, 20.56506], [1.671015, 4.536214, 4.397118], [1.671015, 4.536214, 12.717844], [1.671015, 4.536214, 21.03857], [4.537515, 4.063286, 3.923608], [4.537515, 4.063286, 12.244334], [4.537515, 4.063286, 20.56506], [5.401367, 5.692118, 6.240545], [5.401367, 5.692118, 14.561271], [3.198133, 2.825618, 6.240545], [3.198133, 2.825618, 14.561271], [3.198133, 2.825618, 22.881997], [-0.0, -0.0, -0.0], [-0.0, -0.0, 8.320726], [-0.0, -0.0, 16.641452], [2.8665, 2.8665, 8.320726], [2.8665, 2.8665, 16.641452], [-0.0, -0.0, 4.160363], [-0.0, -0.0, 12.481089], [-0.0, -0.0, 20.801815], [2.8665, 2.8665, 4.160363], [2.8665, 2.8665, 12.481089], [2.8665, 2.8665, 20.801815], [2.864388, 5.649513, 2.080182], [2.864388, 5.649513, 10.400908], [2.864388, 5.649513, 18.721634], [0.002112, 2.783013, 2.080182], [0.002112, 2.783013, 10.400908], [0.002112, 2.783013, 18.721634], [2.868612, 0.083487, 6.240545], [2.868612, 0.083487, 14.561271], [5.730888, 2.949987, 6.240545], [5.730888, 2.949987, 14.561271], [-0.002112, 2.949987, 22.881997], [1.134859, 1.730615, 24.747385], [1.133286, 1.728747, 33.104992], [1.131713, 1.726879, 41.462599], [4.002004, 1.138412, 25.20129], [4.000431, 1.136544, 33.558897], [3.998858, 1.134676, 41.916504], [4.002397, 1.138879, 0.229892], [1.73021, 4.593654, 24.741506], [1.728637, 4.591786, 33.099113], [1.727064, 4.589918, 41.45672], [4.597355, 4.001451, 25.195411], [4.595782, 3.999583, 33.553018], [4.594209, 3.997715, 41.910625], [4.597748, 4.001918, 0.224013], [0.335368, 0.04075, 27.059575], [0.333795, 0.038882, 35.417182], [0.332222, 0.037014, 43.774789], [2.524638, 2.916297, 27.072401], [2.523065, 2.914429, 35.430008], [2.521492, 2.912561, 43.787615], [1.253789, 1.632485, 29.397604], [1.252216, 1.630617, 37.755211], [1.250643, 1.628749, 46.112818], [4.091558, 1.251707, 28.906817], [4.089985, 1.249839, 37.264424], [4.088412, 1.247971, 45.622031], [1.639083, 4.478491, 29.393586], [1.63751, 4.476623, 37.751193], [1.635937, 4.474755, 46.1088], [4.476852, 4.097713, 28.902799], [4.475279, 4.095845, 37.260406], [4.473706, 4.093977, 45.618013], [5.396846, 5.691316, 22.883222], [5.395273, 5.689448, 31.240829], [5.3937, 5.68758, 39.598436], [5.392127, 5.685712, 47.956043], [3.206003, 2.813901, 31.228002], [3.20443, 2.812033, 39.585609], [3.202857, 2.810165, 47.943216], [-0.000393, -0.000467, 24.971398], [-0.001966, -0.002335, 33.329005], [-0.003539, -0.004203, 41.686612], [2.866107, 2.866033, 24.971398], [2.864534, 2.864165, 33.329005], [2.862961, 2.862297, 41.686612], [2.8665, 2.8665, -0.0], [-0.00118, -0.001401, 29.150202], [-0.002753, -0.003269, 37.507809], [-0.004326, -0.005137, 45.865416], [2.86532, 2.865099, 29.150202], [2.863747, 2.863231, 37.507809], [2.862174, 2.861363, 45.865416], [2.854965, 5.636375, 27.080365], [2.853392, 5.634507, 35.437972], [2.851819, 5.632639, 43.795579], [0.006989, 2.77658, 27.074361], [0.005416, 2.774712, 35.431968], [0.003843, 2.772844, 43.789575], [2.877249, 0.095691, 22.862431], [2.875676, 0.093823, 31.220038], [2.874103, 0.091955, 39.577645], [2.87253, 0.090087, 47.935252], [5.723652, 2.953618, 31.226042], [5.722079, 2.95175, 39.583649], [5.720506, 2.949882, 47.941256]]}, "structure_after_relaxing_A": {"symbols": ["O", "O", "O", "O", "O", "O", "O", "O", "O", "O", "O", "O", "O", "O", "O", "O", "O", "O", "O", "O", "O", "O", "O", "O", "O", "O", "O", "O", "O", "O", "O", "O", "O", "Hf", "Hf", "Hf", "Hf", "Hf", "Hf", "Hf", "Hf", "Hf", "Hf", "Hf", "Pb", "Pb", "Pb", "Pb", "Pb", "Pb", "Pb", "Pb", "Pb", "Pb", "Pb", "O", "O", "O", "O", "O", "O", "O", "O", "O", "O", "O", "O", "O", "O", "O", "O", "O", "O", "O", "O", "O", "O", "O", "O", "O", "O", "O", "O", "O", "O", "O", "O", "O", "O", "O", "O", "O", "O", "O", "Zr", "Zr", "Zr", "Zr", "Zr", "Zr", "Zr", "Zr", "Zr", "Zr", "Sn", "Sn", "Sn", "Pb", "Pb", "Pb", "Pb", "Pb", "Pb", "Pb", "Pb", "Pb", "Pb", "Pb", "Pb", "Pb"], "cell": [[5.733, 0.0, 0.0], [0.0, 5.733, 0.0], [-0.005112, -0.006071, 50.044219]], "positions": [[1.155543, 1.691927, 49.803743], [1.195485, 1.669714, 8.083971], [1.19487, 1.67078, 16.402725], [4.061985, 1.196786, 8.557481], [4.062447, 1.197919, 16.877124], [1.690951, 4.569132, 49.79926], [1.671015, 4.536214, 8.083971], [1.671166, 4.536972, 16.402258], [4.537515, 4.063286, 8.557481], [4.53649, 4.06462, 16.877124], [0.325283, 0.035232, 2.076704], [0.331633, 0.040882, 10.400908], [0.332499, 0.038471, 18.716907], [2.538415, 2.904707, 2.079567], [2.534867, 2.907382, 10.400908], [2.53367, 2.906324, 18.718958], [1.199525, 1.666646, 4.397078], [1.195485, 1.669714, 12.717844], [1.198649, 1.667394, 21.03386], [4.062427, 1.199596, 3.925137], [4.061985, 1.196786, 12.244334], [4.069464, 1.206555, 20.55588], [1.666053, 4.533775, 4.399048], [1.671015, 4.536214, 12.717844], [1.666299, 4.533181, 21.035066], [4.535966, 4.066094, 3.926145], [4.537515, 4.063286, 12.244334], [4.528461, 4.07288, 20.556368], [5.401831, 5.695501, 6.240643], [5.401367, 5.692118, 14.561271], [3.197025, 2.828312, 6.241249], [3.198133, 2.825618, 14.561271], [3.198538, 2.821319, 22.884087], [9.4e-05, 0.007021, -0.005138], [0.0, 0.0, 8.320726], [0.000571, 0.00077, 16.639566], [2.8665, 2.8665, 8.320726], [2.865543, 2.867103, 16.64073], [-0.001793, 0.002001, 4.161321], [0.0, 0.0, 12.481089], [0.002467, 0.001911, 20.792826], [2.867177, 2.869405, 4.162465], [2.8665, 2.8665, 12.481089], [2.863804, 2.867898, 20.797141], [2.860306, 5.666449, 2.080244], [2.864388, 5.649513, 10.400908], [2.868177, 5.651707, 18.719761], [0.005537, 2.79602, 2.078907], [0.002112, 2.783013, 10.400908], [-0.001513, 2.78671, 18.72003], [2.866416, 0.082537, 6.240357], [2.868612, 0.083487, 14.561271], [5.732322, 2.948536, 6.239878], [5.730888, 2.949987, 14.561271], [-0.00996, 2.952944, 22.877592], [1.138895, 1.725999, 24.748556], [1.133286, 1.728747, 33.104992], [1.132434, 1.727472, 41.46333], [4.008248, 1.143751, 25.211084], [4.000431, 1.136544, 33.558897], [3.998801, 1.13604, 41.915174], [4.035078, 1.164266, 0.221456], [1.72301, 4.586907, 24.744834], [1.728637, 4.591786, 33.099113], [1.726203, 4.590545, 41.457095], [4.587308, 4.012304, 25.20969], [4.595782, 3.999583, 33.553018], [4.594107, 3.998965, 41.909216], [4.57862, 4.035689, 0.213829], [0.337502, 0.042087, 27.061512], [0.333795, 0.038882, 35.417182], [0.329437, 0.038687, 43.777454], [2.519965, 2.912079, 27.083788], [2.523065, 2.914429, 35.430008], [2.524156, 2.912366, 43.787004], [1.254079, 1.631381, 29.404412], [1.252216, 1.630617, 37.755211], [1.247321, 1.634792, 46.111701], [4.092515, 1.252964, 28.909496], [4.089985, 1.249839, 37.264424], [4.081765, 1.242602, 45.624879], [1.638558, 4.478789, 29.397785], [1.63751, 4.476623, 37.751193], [1.639496, 4.480972, 46.106351], [4.475264, 4.099201, 28.90393], [4.475279, 4.095845, 37.260406], [4.480316, 4.091317, 45.61943], [5.396206, 5.692102, 22.874996], [5.395422, 5.689474, 31.241925], [5.3937, 5.68758, 39.598436], [5.39565, 5.684473, 47.963745], [3.205631, 2.815891, 31.229938], [3.20443, 2.812033, 39.585609], [3.206347, 2.808191, 47.930087], [-0.000278, 8.7e-05, 24.971997], [-0.001966, -0.002335, 33.329005], [-0.003668, -0.002881, 41.688061], [2.865828, 2.865059, 24.98525], [2.864534, 2.864165, 33.329005], [2.86328, 2.86362, 41.685579], [2.865832, 2.876281, -0.018091], [-0.000773, -0.000897, 29.151719], [-0.002753, -0.003269, 37.507809], [-0.005147, -0.002218, 45.871093], [2.864526, 2.865149, 29.155479], [2.863747, 2.863231, 37.507809], [2.862996, 2.864797, 45.861046], [2.857795, 5.638073, 27.087466], [2.853392, 5.634507, 35.437972], [2.851105, 5.637175, 43.795937], [0.003692, 2.777951, 27.080975], [0.005416, 2.774712, 35.431968], [0.004047, 2.775998, 43.789035], [2.878036, 0.086931, 22.877412], [2.874582, 0.091864, 31.221911], [2.874103, 0.091955, 39.577645], [2.868722, 0.104005, 47.932785], [5.724885, 2.95291, 31.228759], [5.722079, 2.95175, 39.583649], [5.724739, 2.961431, 47.941238]]}}, "run_times": ["r²SCAN relaxation of a strained layer in the DFT code, 4 runs (20 atoms): 42 to 126 s each on 16 vCPUs (AMD EPYC, Intel Xeon).", "r²SCAN bands and permittivity of a strained layer in the DFT code, 2 runs (20 atoms): 80 to 213 s each on 16 vCPUs (AMD EPYC, Intel Xeon).", "r²SCAN, HSE06, dielectric-dependent hybrid and spin–orbit levels of a strained layer in the DFT code, 2 runs (20 atoms): 136 to 199 s each on 16 vCPUs (AMD EPYC).", "r²SCAN relaxation of the superlattice (120 atoms): 465 s on 16 vCPUs (Intel Xeon)."]}